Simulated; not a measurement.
{"formula": "Sn2O(CN2)", "space_group": "Pccn", "property": "point defect", "of": {"defect": "F on O's site"}, "method": {"name": "HSE06 supercell at one k-point, with the atoms held where r²SCAN left them after a search in PBEsol, and corrected for its size", "program": "VASP 6.6.1, with our DFT code for the band gap and the permittivities, and pydefect 0.10.1 for the correction"}, "notes": ["Charges from +1 to −1 were calculated, in a supercell of 96 atoms whose images lie 11.1 Å apart. There, at one mean-value k-point, away from Γ, VASP relaxed eleven defect structures with PBEsol, and then, with r²SCAN, the best at each charge that the defect held. A relaxation stops, often at its first step in the second functional, once it is predicted to gain under 4 meV more in the first or 8 meV in the second, and that gain is counted. One that runs out of steps may have up to 50 meV left. The size correction (after Kumagai and Oba) uses a static permittivity of 12 to 69 by axis.", "VASP then ran HSE06 on three of the defect's structures and on the perfect cell, with the atoms held. Those are the states that were stable in r²SCAN or might become so, and the hybrid hasn't tested any other charge. The valence-band top is the perfect cell's highest level, moved by r²SCAN's step from its k-point to the true top, and the gap of 2.0 eV is HSE06's by our DFT code. These values leave out spin–orbit coupling, which hardly changes the ground state's gap.", "Only the nearest neighbours are listed, so longer bonds may be left out.", "The remaining notes are on the crystal's structure and ground state.", "The gap in r²SCAN is typically 20 to 30% too narrow, by our tests."], "values": {"host_band_gap_eV": 2.0, "stable_charges": [1, -1], "transition_levels": [{"charges": "+1/-1", "above_valence_band_eV": 1.83, "below_conduction_band_eV": 0.16}]}, "structure": {"cell": {"a": 5.46, "b": 13.506, "c": 5.561}, "sites": [["Sn", "8e", 0.0476, 0.1505, 0.4651], ["C", "4a", 0, 0, 0], ["O", "4c", 0.25, 0.25, 0.2504], ["N", "8e", 0.1231, 0.0665, 0.0874]], "relaxed_in": "r²SCAN", "starting_structure": "a calculated one from the Materials Cloud three-dimensional crystals database, as copied in the data set Massive Atomic Diversity"}, "ground_state": {"method": "r²SCAN", "program": "our DFT code", "energy_above_hull_meV_per_atom": 78, "magnetic_order": "none"}, "notes_on_the_results": {"notes": ["As the Fermi level rises through the gap, the defect's charge goes from +1 to −1. (+1/−1) lies 1.83 eV above the valence-band top and 0.16 eV below the conduction-band bottom. It takes more than one electron at once (negative U), and there the charge 0 lies 0.15 eV higher by a hydrogen-like estimate.", "Counting from the valence-band top, the study from r²SCAN's energies, in the same gap, has (+1/−1) at 1.80 eV.", "At a charge of +1, it has 4 Sn at 2.21 to 2.64 Å and 1 O at 2.65 Å, where O had 4 Sn at 2.11 to 2.35 Å and 1 O at 2.78 Å. At a charge of −1, it has 2 Sn at 2.20 to 2.36 Å, where O had 4 Sn at 2.11 to 2.35 Å (of which 2 Sn are now 2.72 to 3.60 Å away), and lies 1.7 Å off the site.", "At a charge of −1 the extra electrons spread widely from each of the search's usual starting structures that settled in PBEsol, whose conduction band lies too low. So four distorted starting structures were relaxed again at a k-point where that band lies 0.34 eV higher. The lowest structure that kept those electrons localised was relaxed in r²SCAN at the usual k-point, and kept them there too."], "on_the_method": {"known_error": "Twenty donors' levels were 0.13 eV from measured ones on average, but the eight deeper than 0.1 eV were 0.3 off and the worst 1.2."}}, "run_times": {"this_property": ["Our DFT code, r²SCAN single point (24 atoms, 24 k-points): 17 s on 4 vCPUs (AMD EPYC).", "Our DFT code, HSE06 single point with band energies (24 atoms, 24 k-points, bands at 3 k-points): 3.6 min on 16 vCPUs (AMD EPYC).", "Our DFT code, r²SCAN single point with band energies (24 atoms, 64 k-points, bands at 4 k-points): 27 s on 4 vCPUs (AMD EPYC).", "Our DFT code, r²SCAN DFPT Γ-point phonons, permittivity and Born charges with their ground state (24 atoms, 40 k-points, further k-points of its own for the field's response): 1.8 min on 16 vCPUs (AMD EPYC).", "Our DFT code, r²SCAN DFPT Γ-point phonons with their ground state (24 atoms, 168 k-points): 3.5 min on 16 vCPUs (AMD EPYC).", "pydefect, finite-size charge corrections, 16 runs: 2 to 4 s each on 4 vCPUs, summing to 44 s.", "Its runs, timed or not, include those on the perfect crystal, and the semilocal search for the defect's structures."]}}